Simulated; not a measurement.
{"material": "amorphous Al₀.₆Ta₀.₄O₁.₃₈N₀.₃₅ on GaN", "family": "amorphous insulators on GaN and silicon carbide", "design": {"channel": "GaN", "host": "Al", "guest": "Ta", "share": 0.4, "nitrogen": 0.2}, "what": "one periodic stack of amorphous Al₀.₆Ta₀.₄O₁.₃₈N₀.₃₅ and GaN(0001), with two interfaces", "formula": "Al27Ga120Ta18H18N137O69", "method": "Quenched from the melt with the learned potential PET-MAD, and partly relaxed in r²SCAN with the channel's inner planes held. The barriers use this stack's line-up, HSE06 edges for the channel, and dielectric-dependent PBE0 edges for the vibrating glass. The channel is two mirrored halves, whose backs are capped with hydrogen and face each other across a gap.", "check_against_measurements": {"summary": "Barriers for holes were compared with 18 photoemission values from three groups, mostly of simple oxides on GaN. A change of insulator within one group's values was 0.63 eV off, against 1.03 eV for predicting no change, but among the metal oxides alone it was hardly better than predicting no change. Barriers for electrons failed the same check (1.6 eV off, no better than no change), and oxynitrides, the interface's own dipole and the other properties are unchecked.", "properties": {"barrier for holes": {"bar": "missed, with an error in a change of 0.63 eV, where 0.5 was allowed and predicting no change gives 1.03", "least_change_taken_as_resolved": "0.65 eV"}}, "failed": {"barrier for electrons": "an error in a change of 1.63 eV, against a bar of 0.50 and 1.60 for predicting no change"}}, "known_limit": "Against 12 measured cases on GaN and SiC, ten of this method's conduction edges were within about 0.8 eV, as often high as low. MgO's was about 3 eV too low, and that of an oxide of Al and Ti 1.5 eV too high. So a change in the barrier for electrons between insulators was no better than predicting none.", "caveats": ["By our own rule, a cell is partly crystallised if its cations' strongest Bragg peak is over half a perfect crystal's. Glassy ones have 0.15 to 0.4 of it, and some lie between.", "The hybrid's gaps of these glasses can miss those of real films by about 2 eV either way. Silica's is 9.9 eV against a measured 8.9 (Afanas'ev and Stesmans, 2000), and MgO's barriers on GaN are 2.3 eV for holes and 0.1 for electrons, against a measured 1.2 and 2.8 (Supardan and colleagues, 2019)."], "against_photoemission": "This very pair wasn't compared. In the check's Al₂O₃ on GaN, the insulator's conduction edge over the channel's valence edge is 0.13 eV above the median of 3 series of measurements (whose values span 0.8 eV), and the barrier for holes is within 0.1 eV of the median of 2 series of measurements (whose values span 0.8 eV). In the check's Al₀.₆₄Ti₀.₃₆O₁.₆₈ on GaN, the insulator's conduction edge over the channel's valence edge is 1.55 eV above one group's measured value, and the barrier for holes is 0.66 eV above one group's measured value. Nitrogen moves the valence edge, and this design may miss by another amount.", "quench_ps": 13.8, "partly_crystallised": false, "strongest_bragg_peak_of_the_cations": 0.35, "barriers_ev": {"electrons": 1.603, "holes": 0.074}, "r2scan_gap_at_one_k_point_ev": 1.576, "largest_force_left_ev_angstrom": 0.076, "structure_from_learned_potential": {"lattice_angstrom": [[9.567, 5.524, 0.0], [-9.567, 5.524, 0.0], [0.0, 0.0, 46.08]], "sites_fractional": [["Ga", 0.9986, 0.5061, 0.6083], ["Ga", 0.1705, 0.8379, 0.6062], ["Ga", 0.0043, 0.0063, 0.6082], ["Ga", 0.1647, 0.3406, 0.6092], ["Ga", 0.3428, 0.6746, 0.6106], ["Ga", 0.3381, 0.171, 0.6109], ["Ga", 0.5, 0.4981, 0.6098], ["Ga", 0.6737, 0.8429, 0.61], ["Ga", 0.5009, 0.0034, 0.611], ["Ga", 0.6678, 0.3391, 0.6086], ["Ga", 0.8351, 0.6713, 0.6077], ["Ga", 0.8351, 0.171, 0.6062], ["N", 0.1729, 0.669, 0.5961], ["N", 0.338, 0.0047, 0.595], ["N", 0.1712, 0.1755, 0.5963], ["N", 0.3355, 0.5048, 0.5962], ["N", 0.5051, 0.839, 0.5957], ["N", 0.5021, 0.3372, 0.5942], ["N", 0.6647, 0.6706, 0.5966], ["N", 0.8368, 0.0043, 0.594], ["N", 0.6659, 0.1699, 0.5959], ["N", 0.8333, 0.5041, 0.5937], ["N", 0.0024, 0.8387, 0.5936], ["N", 0.0011, 0.3398, 0.5941], ["Ga", 0.1679, 0.6664, 0.5528], ["Ga", 0.3349, 0.0016, 0.5528], ["Ga", 0.168, 0.1681, 0.5532], ["Ga", 0.3338, 0.5008, 0.5532], ["Ga", 0.5007, 0.8341, 0.5531], ["Ga", 0.5, 0.3338, 0.5526], ["Ga", 0.6658, 0.667, 0.5532], ["Ga", 0.8336, 0.9997, 0.5521], ["Ga", 0.6656, 0.1668, 0.5529], ["Ga", 0.8331, 0.5001, 0.5521], ["Ga", 1.0, 0.834, 0.5519], ["Ga", 0.0008, 0.3344, 0.5521], ["N", 0.0, 0.5, 0.5386], ["N", 0.1667, 0.8333, 0.5386], ["N", 0.0, 0.0, 0.5386], ["N", 0.1667, 0.3333, 0.5386], ["N", 0.3333, 0.6667, 0.5386], ["N", 0.3333, 0.1667, 0.5386], ["N", 0.5, 0.5, 0.5386], ["N", 0.6667, 0.8333, 0.5386], ["N", 0.5, 0.0, 0.5386], ["N", 0.6667, 0.3333, 0.5386], ["N", 0.8333, 0.6667, 0.5386], ["N", 0.8333, 0.1667, 0.5386], ["Ga", 0.0, 0.5, 0.4962], ["Ga", 0.1667, 0.8333, 0.4962], ["Ga", 0.0, 0.0, 0.4962], ["Ga", 0.1667, 0.3333, 0.4962], ["Ga", 0.3333, 0.6667, 0.4962], ["Ga", 0.3333, 0.1667, 0.4962], ["Ga", 0.5, 0.5, 0.4962], ["Ga", 0.6667, 0.8333, 0.4962], ["Ga", 0.5, 0.0, 0.4962], ["Ga", 0.6667, 0.3333, 0.4962], ["Ga", 0.8333, 0.6667, 0.4962], ["Ga", 0.8333, 0.1667, 0.4962], ["N", 0.1667, 0.6667, 0.4823], ["N", 0.3333, 1.0, 0.4823], ["N", 0.1667, 0.1667, 0.4823], ["N", 0.3333, 0.5, 0.4823], ["N", 0.5, 0.8333, 0.4823], ["N", 0.5, 0.3333, 0.4823], ["N", 0.6667, 0.6667, 0.4823], ["N", 0.8333, 1.0, 0.4823], ["N", 0.6667, 0.1667, 0.4823], ["N", 0.8333, 0.5, 0.4823], ["N", 0.0, 0.8333, 0.4823], ["N", 1.0, 0.3333, 0.4823], ["Ga", 0.1667, 0.6667, 0.4398], ["Ga", 0.3333, 1.0, 0.4398], ["Ga", 0.1667, 0.1667, 0.4398], ["Ga", 0.3333, 0.5, 0.4398], ["Ga", 0.5, 0.8333, 0.4398], ["Ga", 0.5, 0.3333, 0.4398], ["Ga", 0.6667, 0.6667, 0.4398], ["Ga", 0.8333, 1.0, 0.4398], ["Ga", 0.6667, 0.1667, 0.4398], ["Ga", 0.8333, 0.5, 0.4398], ["Ga", 0.0, 0.8333, 0.4398], ["Ga", 1.0, 0.3333, 0.4398], ["N", 0.0, 0.5, 0.4259], ["N", 0.1667, 0.8333, 0.4259], ["N", 0.0, 0.0, 0.4259], ["N", 0.1667, 0.3333, 0.4259], ["N", 0.3333, 0.6667, 0.4259], ["N", 0.3333, 0.1667, 0.4259], ["N", 0.5, 0.5, 0.4259], ["N", 0.6667, 0.8333, 0.4259], ["N", 0.5, 0.0, 0.4259], ["N", 0.6667, 0.3333, 0.4259], ["N", 0.8333, 0.6667, 0.4259], ["N", 0.8333, 0.1667, 0.4259], ["Ga", 0.0, 0.5, 0.3834], ["Ga", 0.1667, 0.8333, 0.3834], ["Ga", 0.0, 0.0, 0.3834], ["Ga", 0.1667, 0.3333, 0.3834], ["Ga", 0.3333, 0.6667, 0.3834], ["Ga", 0.3333, 0.1667, 0.3834], ["Ga", 0.5, 0.5, 0.3834], ["Ga", 0.6667, 0.8333, 0.3834], ["Ga", 0.5, 0.0, 0.3834], ["Ga", 0.6667, 0.3333, 0.3834], ["Ga", 0.8333, 0.6667, 0.3834], ["Ga", 0.8333, 0.1667, 0.3834], ["N", 0.1667, 0.6667, 0.3695], ["N", 0.3333, 1.0, 0.3695], ["N", 0.1667, 0.1667, 0.3695], ["N", 0.3333, 0.5, 0.3695], ["N", 0.5, 0.8333, 0.3695], ["N", 0.5, 0.3333, 0.3695], ["N", 0.6667, 0.6667, 0.3695], ["N", 0.8333, 1.0, 0.3695], ["N", 0.6667, 0.1667, 0.3695], ["N", 0.8333, 0.5, 0.3695], ["N", 0.0, 0.8333, 0.3695], ["N", 1.0, 0.3333, 0.3695], ["H", 0.3333, 1.0, 0.3474], ["H", 0.1667, 0.1667, 0.3474], ["H", 0.3333, 0.5, 0.3474], ["H", 0.5, 0.8333, 0.3474], ["H", 0.6667, 0.6667, 0.3474], ["H", 0.6667, 0.1667, 0.3474], ["H", 0.8333, 0.5, 0.3474], ["H", 0.0, 0.8333, 0.3474], ["H", 1.0, 0.3333, 0.3474], ["Ga", 0.9936, 0.4931, 0.9972], ["Ga", 0.1665, 0.8325, 0.0015], ["Ga", 0.0036, 0.0013, 0.002], ["Ga", 0.1687, 0.3348, 0.0004], ["Ga", 0.3313, 0.6628, 0.9995], ["Ga", 0.3348, 0.1677, 0.0013], ["Ga", 0.5014, 0.5028, 0.0016], ["Ga", 0.6656, 0.8354, 0.0007], ["Ga", 0.4945, 0.9942, 0.0009], ["Ga", 0.6667, 0.3337, 0.0033], ["Ga", 0.8368, 0.6696, 0.9996], ["Ga", 0.8282, 0.1643, 0.9982], ["N", 0.1617, 0.6606, 0.0126], ["N", 0.3322, 0.0008, 0.0144], ["N", 0.1693, 0.1697, 0.0146], ["N", 0.3333, 0.5002, 0.0145], ["N", 0.4955, 0.8287, 0.0147], ["N", 0.4996, 0.3347, 0.0149], ["N", 0.6684, 0.6694, 0.0134], ["N", 0.8358, 0.0025, 0.0133], ["N", 0.6624, 0.1625, 0.0142], ["N", 0.8349, 0.5011, 0.014], ["N", 0.0029, 0.8356, 0.0154], ["N", 0.9978, 0.3295, 0.0125], ["Ga", 0.1656, 0.665, 0.0557], ["Ga", 0.3334, 0.0002, 0.0568], ["Ga", 0.1672, 0.1673, 0.0568], ["Ga", 0.3333, 0.5003, 0.0567], ["Ga", 0.4992, 0.8323, 0.0566], ["Ga", 0.4997, 0.3335, 0.0571], ["Ga", 0.6676, 0.6674, 0.0562], ["Ga", 0.8338, 0.0009, 0.0562], ["Ga", 0.6663, 0.1655, 0.0566], ["Ga", 0.8349, 0.5012, 0.0563], ["Ga", 0.0004, 0.8335, 0.057], ["Ga", 0.9994, 0.3329, 0.0556], ["N", 0.0, 0.5, 0.0703], ["N", 0.1667, 0.8333, 0.0703], ["N", 0.0, 0.0, 0.0703], ["N", 0.1667, 0.3333, 0.0703], ["N", 0.3333, 0.6667, 0.0703], ["N", 0.3333, 0.1667, 0.0703], ["N", 0.5, 0.5, 0.0703], ["N", 0.6667, 0.8333, 0.0703], ["N", 0.5, 0.0, 0.0703], ["N", 0.6667, 0.3333, 0.0703], ["N", 0.8333, 0.6667, 0.0703], ["N", 0.8333, 0.1667, 0.0703], ["Ga", 0.0, 0.5, 0.1127], ["Ga", 0.1667, 0.8333, 0.1127], ["Ga", 0.0, 0.0, 0.1127], ["Ga", 0.1667, 0.3333, 0.1127], ["Ga", 0.3333, 0.6667, 0.1127], ["Ga", 0.3333, 0.1667, 0.1127], ["Ga", 0.5, 0.5, 0.1127], ["Ga", 0.6667, 0.8333, 0.1127], ["Ga", 0.5, 0.0, 0.1127], ["Ga", 0.6667, 0.3333, 0.1127], ["Ga", 0.8333, 0.6667, 0.1127], ["Ga", 0.8333, 0.1667, 0.1127], ["N", 0.1667, 0.6667, 0.1266], ["N", 0.3333, 1.0, 0.1266], ["N", 0.1667, 0.1667, 0.1266], ["N", 0.3333, 0.5, 0.1266], ["N", 0.5, 0.8333, 0.1266], ["N", 0.5, 0.3333, 0.1266], ["N", 0.6667, 0.6667, 0.1266], ["N", 0.8333, 1.0, 0.1266], ["N", 0.6667, 0.1667, 0.1266], ["N", 0.8333, 0.5, 0.1266], ["N", 0.0, 0.8333, 0.1266], ["N", 1.0, 0.3333, 0.1266], ["Ga", 0.1667, 0.6667, 0.1691], ["Ga", 0.3333, 1.0, 0.1691], ["Ga", 0.1667, 0.1667, 0.1691], ["Ga", 0.3333, 0.5, 0.1691], ["Ga", 0.5, 0.8333, 0.1691], ["Ga", 0.5, 0.3333, 0.1691], ["Ga", 0.6667, 0.6667, 0.1691], ["Ga", 0.8333, 1.0, 0.1691], ["Ga", 0.6667, 0.1667, 0.1691], ["Ga", 0.8333, 0.5, 0.1691], ["Ga", 0.0, 0.8333, 0.1691], ["Ga", 1.0, 0.3333, 0.1691], ["N", 0.0, 0.5, 0.183], ["N", 0.1667, 0.8333, 0.183], ["N", 0.0, 0.0, 0.183], ["N", 0.1667, 0.3333, 0.183], ["N", 0.3333, 0.6667, 0.183], ["N", 0.3333, 0.1667, 0.183], ["N", 0.5, 0.5, 0.183], ["N", 0.6667, 0.8333, 0.183], ["N", 0.5, 0.0, 0.183], ["N", 0.6667, 0.3333, 0.183], ["N", 0.8333, 0.6667, 0.183], ["N", 0.8333, 0.1667, 0.183], ["Ga", 0.0, 0.5, 0.2254], ["Ga", 0.1667, 0.8333, 0.2254], ["Ga", 0.0, 0.0, 0.2254], ["Ga", 0.1667, 0.3333, 0.2254], ["Ga", 0.3333, 0.6667, 0.2254], ["Ga", 0.3333, 0.1667, 0.2254], ["Ga", 0.5, 0.5, 0.2254], ["Ga", 0.6667, 0.8333, 0.2254], ["Ga", 0.5, 0.0, 0.2254], ["Ga", 0.6667, 0.3333, 0.2254], ["Ga", 0.8333, 0.6667, 0.2254], ["Ga", 0.8333, 0.1667, 0.2254], ["N", 0.1667, 0.6667, 0.2393], ["N", 0.3333, 1.0, 0.2393], ["N", 0.1667, 0.1667, 0.2393], ["N", 0.3333, 0.5, 0.2393], ["N", 0.5, 0.8333, 0.2393], ["N", 0.5, 0.3333, 0.2393], ["N", 0.6667, 0.6667, 0.2393], ["N", 0.8333, 1.0, 0.2393], ["N", 0.6667, 0.1667, 0.2393], ["N", 0.8333, 0.5, 0.2393], ["N", 0.0, 0.8333, 0.2393], ["N", 1.0, 0.3333, 0.2393], ["H", 0.3333, 1.0, 0.2615], ["H", 0.1667, 0.1667, 0.2615], ["H", 0.3333, 0.5, 0.2615], ["H", 0.5, 0.8333, 0.2615], ["H", 0.6667, 0.6667, 0.2615], ["H", 0.6667, 0.1667, 0.2615], ["H", 0.8333, 0.5, 0.2615], ["H", 0.0, 0.8333, 0.2615], ["H", 1.0, 0.3333, 0.2615], ["N", 0.4665, 0.1463, 0.8179], ["O", 0.8985, 0.3056, 0.7535], ["Al", 0.9824, 0.3454, 0.6649], ["O", 0.2296, 0.4036, 0.7795], ["Al", 0.7974, 0.438, 0.8592], ["Al", 0.1829, 0.1742, 0.9463], ["O", 0.4892, 0.486, 0.9609], ["O", 0.6506, 0.2436, 0.7263], ["O", 0.3713, 0.3428, 0.8214], ["O", 0.3878, 0.6344, 0.8106], ["Al", 0.4949, 0.32, 0.6682], ["Al", 0.773, 0.3176, 0.9404], ["N", 0.2826, 0.7746, 0.7778], ["Al", 0.976, 0.6725, 0.8979], ["Ta", 0.4079, 0.8068, 0.7464], ["O", 0.5424, 0.3396, 0.9112], ["Al", 0.1552, 0.0132, 0.8902], ["Ta", 0.3057, 0.7853, 0.9385], ["N", 0.373, 0.4574, 0.9042], ["Al", 0.5077, 0.3431, 0.948], ["O", 0.5941, 0.7343, 0.7014], ["Ta", 0.2447, 0.1032, 0.7265], ["Ta", 0.8652, 0.0331, 0.6721], ["N", 0.7275, 0.1752, 0.7994], ["Ta", 0.5616, 0.3845, 0.8143], ["Ta", 0.4366, 0.7553, 0.8418], ["O", 0.5397, 0.0033, 0.7637], ["N", 0.8503, 0.6743, 0.6482], ["O", 0.7475, 0.9525, 0.908], ["Al", 0.53, 0.1884, 0.8937], ["Al", 0.9871, 0.8137, 0.7261], ["O", 0.8741, 0.7065, 0.9619], ["O", 0.5763, 0.8035, 0.7564], ["O", 0.8669, 0.1826, 0.6459], ["O", 0.7015, 0.8929, 0.6504], ["O", 0.1313, 0.6659, 0.9152], ["O", 0.6084, 0.9114, 0.8174], ["Ta", 0.3217, 0.0032, 0.8429], ["Al", 0.347, 0.4941, 0.9417], ["O", 0.0797, 0.3711, 0.9086], ["O", 0.368, 0.1776, 0.6489], ["O", 0.4593, 0.4594, 0.6502], ["Al", 0.9606, 0.2638, 0.8499], ["O", 0.6613, 0.3634, 0.6486], ["Al", 0.2527, 0.5828, 0.7848], ["O", 0.1591, 0.1612, 0.9085], ["O", 0.804, 0.7334, 0.7437], ["O", 0.2156, 0.2497, 0.7348], ["N", 0.3957, 0.8449, 0.7066], ["O", 0.8888, 0.9064, 0.7009], ["N", 0.7122, 0.0115, 0.7055], ["O", 0.1746, 0.8372, 0.9604], ["O", 0.6375, 0.162, 0.9197], ["O", 0.9649, 0.2164, 0.6938], ["O", 0.3555, 0.4825, 0.7001], ["Ta", 0.637, 0.988, 0.9352], ["Ta", 0.8808, 0.3755, 0.7909], ["Al", 0.316, 0.4348, 0.7396], ["N", 0.0747, 0.5446, 0.8027], ["Ta", 0.0193, 0.8442, 0.6657], ["O", 0.6547, 0.3424, 0.963], ["Ta", 0.1801, 0.285, 0.8118], ["O", 0.8009, 0.115, 0.8556], ["Al", 0.3301, 0.4982, 0.6636], ["O", 0.963, 0.4824, 0.6477], ["O", 0.8525, 0.8415, 0.8536], ["O", 0.5688, 0.3145, 0.772], ["O", 0.6062, 0.4457, 0.8564], ["O", 0.3425, 0.0779, 0.7559], ["O", 0.9539, 0.4149, 0.8568], ["Al", 0.0301, 0.4813, 0.9222], ["O", 0.1242, 0.9796, 0.8528], ["O", 0.9452, 0.6867, 0.6971], ["Al", 0.0813, 0.592, 0.8438], ["N", 0.9491, 0.798, 0.7978], ["N", 0.45, 0.937, 0.8514], ["O", 0.1085, 0.1065, 0.8001], ["O", 0.1579, 0.3909, 0.65], ["Al", 0.5373, 0.4746, 0.8899], ["O", 0.4184, 0.2323, 0.7053], ["Ta", 0.0887, 0.7213, 0.7848], ["N", 0.9486, 0.6401, 0.8589], ["Ta", 0.8008, 0.2215, 0.7187], ["O", 0.9523, 0.4391, 0.958], ["N", 0.317, 0.6396, 0.9573], ["O", 0.5047, 0.9712, 0.6505], ["Ta", 0.7382, 0.8052, 0.8842], ["N", 0.8307, 0.9894, 0.766], ["O", 0.8645, 0.4658, 0.9096], ["Al", 0.9885, 0.8106, 0.8384], ["O", 0.8722, 0.5373, 0.7738], ["O", 0.9993, 0.2865, 0.8117], ["O", 0.0535, 0.0147, 0.9623], ["O", 0.141, 0.9447, 0.6998], ["O", 0.5612, 0.7349, 0.867], ["O", 0.0621, 0.9743, 0.7473], ["Al", 0.0188, 0.8474, 0.9471], ["N", 0.9953, 0.9969, 0.6497], ["Al", 0.9769, 0.9655, 0.7798], ["Ta", 0.5182, 0.8539, 0.6778], ["O", 0.4602, 0.9526, 0.9615], ["O", 0.253, 0.6543, 0.8569], ["O", 0.1318, 0.2835, 0.8556], ["O", 0.6598, 0.2454, 0.8659], ["Ta", 0.7442, 0.8756, 0.7319], ["O", 0.6416, 0.5594, 0.7975], ["O", 0.4611, 0.8586, 0.9135], ["O", 0.2015, 0.3338, 0.96], ["O", 0.6897, 0.6355, 0.9013], ["Al", 0.5436, 0.5587, 0.7068], ["N", 0.0161, 0.8505, 0.9083], ["O", 0.7567, 0.4064, 0.8203], ["O", 0.7786, 0.1611, 0.9588], ["O", 0.3465, 0.1939, 0.9598], ["N", 0.6454, 0.4716, 0.6968], ["O", 0.3131, 0.5964, 0.7473], ["Al", 0.5625, 0.3489, 0.7312], ["O", 0.4954, 0.4704, 0.7413], ["O", 0.1692, 0.8196, 0.8251], ["N", 0.3463, 0.073, 0.8834], ["O", 0.3905, 0.6767, 0.6522], ["O", 0.659, 0.8765, 0.9624], ["O", 0.0741, 0.7454, 0.7459], ["Al", 0.1968, 0.3308, 0.8922], ["Ta", 0.815, 0.5208, 0.6736], ["Al", 0.679, 0.9919, 0.7831], ["O", 0.8717, 0.3779, 0.6928], ["Al", 0.7985, 0.6506, 0.7781], ["O", 0.1576, 0.8367, 0.646], ["Ta", 0.64, 0.0977, 0.8365], ["Al", 0.4965, 0.1294, 0.7773]]}, "structure_after_r2scan": {"lattice_angstrom": [[9.567, 5.524, 0.0], [-9.567, 5.524, 0.0], [0.0, 0.0, 46.08]], "sites_fractional": [["Ga", 0.9975, 0.5026, 0.6084], ["Ga", 0.1693, 0.8358, 0.6064], ["Ga", 0.003, 0.0033, 0.6081], ["Ga", 0.1637, 0.3381, 0.6092], ["Ga", 0.3417, 0.6718, 0.6107], ["Ga", 0.3375, 0.1691, 0.6106], ["Ga", 0.4988, 0.4958, 0.6098], ["Ga", 0.6717, 0.8402, 0.6099], ["Ga", 0.4995, 0.0006, 0.6115], ["Ga", 0.6669, 0.3368, 0.6086], ["Ga", 0.8343, 0.6679, 0.6078], ["Ga", 0.8342, 0.1681, 0.6062], ["N", 0.1716, 0.6667, 0.5962], ["N", 0.3372, 0.0023, 0.5951], ["N", 0.17, 0.1731, 0.5962], ["N", 0.3344, 0.5025, 0.596], ["N", 0.5036, 0.8366, 0.5958], ["N", 0.5017, 0.3356, 0.5941], ["N", 0.6641, 0.6684, 0.5966], ["N", 0.8355, 0.0016, 0.5939], ["N", 0.6648, 0.1672, 0.5961], ["N", 0.8328, 0.5013, 0.5936], ["N", 0.0013, 0.8359, 0.5935], ["N", 0.0003, 0.3371, 0.594], ["Ga", 0.1678, 0.6662, 0.5531], ["Ga", 0.3349, 0.0013, 0.5529], ["Ga", 0.1678, 0.1679, 0.5533], ["Ga", 0.3337, 0.5005, 0.5532], ["Ga", 0.5004, 0.834, 0.5533], ["Ga", 0.5001, 0.3337, 0.5526], ["Ga", 0.6658, 0.6668, 0.5534], ["Ga", 0.8335, 0.9995, 0.5521], ["Ga", 0.6653, 0.1665, 0.5531], ["Ga", 0.833, 0.4999, 0.5521], ["Ga", 0.9998, 0.8337, 0.552], ["Ga", 0.0007, 0.3342, 0.5522], ["N", 0.0, 0.5, 0.5386], ["N", 0.1667, 0.8333, 0.5386], ["N", 0.0, 0.0, 0.5386], ["N", 0.1667, 0.3333, 0.5386], ["N", 0.3333, 0.6667, 0.5386], ["N", 0.3333, 0.1667, 0.5386], ["N", 0.5, 0.5, 0.5386], ["N", 0.6667, 0.8333, 0.5386], ["N", 0.5, 0.0, 0.5386], ["N", 0.6667, 0.3333, 0.5386], ["N", 0.8333, 0.6667, 0.5386], ["N", 0.8333, 0.1667, 0.5386], ["Ga", 0.0, 0.5, 0.4962], ["Ga", 0.1667, 0.8333, 0.4962], ["Ga", 0.0, 0.0, 0.4962], ["Ga", 0.1667, 0.3333, 0.4962], ["Ga", 0.3333, 0.6667, 0.4962], ["Ga", 0.3333, 0.1667, 0.4962], ["Ga", 0.5, 0.5, 0.4962], ["Ga", 0.6667, 0.8333, 0.4962], ["Ga", 0.5, 0.0, 0.4962], ["Ga", 0.6667, 0.3333, 0.4962], ["Ga", 0.8333, 0.6667, 0.4962], ["Ga", 0.8333, 0.1667, 0.4962], ["N", 0.1667, 0.6667, 0.4823], ["N", 0.3333, 1.0, 0.4823], ["N", 0.1667, 0.1667, 0.4823], ["N", 0.3333, 0.5, 0.4823], ["N", 0.5, 0.8333, 0.4823], ["N", 0.5, 0.3333, 0.4823], ["N", 0.6667, 0.6667, 0.4823], ["N", 0.8333, 1.0, 0.4823], ["N", 0.6667, 0.1667, 0.4823], ["N", 0.8333, 0.5, 0.4823], ["N", 0.0, 0.8333, 0.4823], ["N", 1.0, 0.3333, 0.4823], ["Ga", 0.1667, 0.6667, 0.4398], ["Ga", 0.3333, 1.0, 0.4398], ["Ga", 0.1667, 0.1667, 0.4398], ["Ga", 0.3333, 0.5, 0.4398], ["Ga", 0.5, 0.8333, 0.4398], ["Ga", 0.5, 0.3333, 0.4398], ["Ga", 0.6667, 0.6667, 0.4398], ["Ga", 0.8333, 1.0, 0.4398], ["Ga", 0.6667, 0.1667, 0.4398], ["Ga", 0.8333, 0.5, 0.4398], ["Ga", 0.0, 0.8333, 0.4398], ["Ga", 1.0, 0.3333, 0.4398], ["N", 0.0, 0.5, 0.4259], ["N", 0.1667, 0.8333, 0.4259], ["N", 0.0, 0.0, 0.4259], ["N", 0.1667, 0.3333, 0.4259], ["N", 0.3333, 0.6667, 0.4259], ["N", 0.3333, 0.1667, 0.4259], ["N", 0.5, 0.5, 0.4259], ["N", 0.6667, 0.8333, 0.4259], ["N", 0.5, 0.0, 0.4259], ["N", 0.6667, 0.3333, 0.4259], ["N", 0.8333, 0.6667, 0.4259], ["N", 0.8333, 0.1667, 0.4259], ["Ga", 0.0, 0.5, 0.3834], ["Ga", 0.1667, 0.8333, 0.3834], ["Ga", 0.0, 0.0, 0.3834], ["Ga", 0.1667, 0.3333, 0.3834], ["Ga", 0.3333, 0.6667, 0.3834], ["Ga", 0.3333, 0.1667, 0.3834], ["Ga", 0.5, 0.5, 0.3834], ["Ga", 0.6667, 0.8333, 0.3834], ["Ga", 0.5, 0.0, 0.3834], ["Ga", 0.6667, 0.3333, 0.3834], ["Ga", 0.8333, 0.6667, 0.3834], ["Ga", 0.8333, 0.1667, 0.3834], ["N", 0.1667, 0.6667, 0.3695], ["N", 0.3333, 1.0, 0.3695], ["N", 0.1667, 0.1667, 0.3695], ["N", 0.3333, 0.5, 0.3695], ["N", 0.5, 0.8333, 0.3695], ["N", 0.5, 0.3333, 0.3695], ["N", 0.6667, 0.6667, 0.3695], ["N", 0.8333, 1.0, 0.3695], ["N", 0.6667, 0.1667, 0.3695], ["N", 0.8333, 0.5, 0.3695], ["N", 0.0, 0.8333, 0.3695], ["N", 1.0, 0.3333, 0.3695], ["H", 0.3333, 1.0, 0.3474], ["H", 0.1667, 0.1667, 0.3474], ["H", 0.3333, 0.5, 0.3474], ["H", 0.5, 0.8333, 0.3474], ["H", 0.6667, 0.6667, 0.3474], ["H", 0.6667, 0.1667, 0.3474], ["H", 0.8333, 0.5, 0.3474], ["H", 0.0, 0.8333, 0.3474], ["H", 1.0, 0.3333, 0.3474], ["Ga", 0.9931, 0.4912, 0.9972], ["Ga", 0.166, 0.8312, 0.001], ["Ga", 0.0027, 0.9992, 0.0016], ["Ga", 0.168, 0.3326, 1.0], ["Ga", 0.3306, 0.6609, 0.9988], ["Ga", 0.3341, 0.1659, 0.0008], ["Ga", 0.5006, 0.5006, 0.0011], ["Ga", 0.6645, 0.8332, 0.0003], ["Ga", 0.4939, 0.9922, 0.0006], ["Ga", 0.6659, 0.3321, 0.0026], ["Ga", 0.836, 0.6674, 0.9993], ["Ga", 0.8277, 0.1627, 0.9978], ["N", 0.1616, 0.6597, 0.0124], ["N", 0.3318, 0.9994, 0.0142], ["N", 0.1686, 0.1676, 0.0144], ["N", 0.3327, 0.4986, 0.0141], ["N", 0.4946, 0.8269, 0.0146], ["N", 0.499, 0.3329, 0.0147], ["N", 0.6677, 0.6674, 0.0133], ["N", 0.8349, 0.0008, 0.0131], ["N", 0.662, 0.1612, 0.0139], ["N", 0.8342, 0.4991, 0.0138], ["N", 0.0024, 0.8339, 0.0152], ["N", 0.9976, 0.3277, 0.0125], ["Ga", 0.1657, 0.665, 0.0555], ["Ga", 0.3333, 0.0001, 0.0565], ["Ga", 0.1671, 0.1672, 0.0566], ["Ga", 0.3332, 0.5003, 0.0564], ["Ga", 0.4988, 0.832, 0.0564], ["Ga", 0.4997, 0.3334, 0.0569], ["Ga", 0.6673, 0.6672, 0.056], ["Ga", 0.8337, 0.0008, 0.0559], ["Ga", 0.6662, 0.1654, 0.0563], ["Ga", 0.8347, 0.5009, 0.0561], ["Ga", 0.0004, 0.8333, 0.0568], ["Ga", 0.9994, 0.3326, 0.0554], ["N", 0.0, 0.5, 0.0703], ["N", 0.1667, 0.8333, 0.0703], ["N", 0.0, 0.0, 0.0703], ["N", 0.1667, 0.3333, 0.0703], ["N", 0.3333, 0.6667, 0.0703], ["N", 0.3333, 0.1667, 0.0703], ["N", 0.5, 0.5, 0.0703], ["N", 0.6667, 0.8333, 0.0703], ["N", 0.5, 0.0, 0.0703], ["N", 0.6667, 0.3333, 0.0703], ["N", 0.8333, 0.6667, 0.0703], ["N", 0.8333, 0.1667, 0.0703], ["Ga", 0.0, 0.5, 0.1127], ["Ga", 0.1667, 0.8333, 0.1127], ["Ga", 0.0, 0.0, 0.1127], ["Ga", 0.1667, 0.3333, 0.1127], ["Ga", 0.3333, 0.6667, 0.1127], ["Ga", 0.3333, 0.1667, 0.1127], ["Ga", 0.5, 0.5, 0.1127], ["Ga", 0.6667, 0.8333, 0.1127], ["Ga", 0.5, 0.0, 0.1127], ["Ga", 0.6667, 0.3333, 0.1127], ["Ga", 0.8333, 0.6667, 0.1127], ["Ga", 0.8333, 0.1667, 0.1127], ["N", 0.1667, 0.6667, 0.1266], ["N", 0.3333, 1.0, 0.1266], ["N", 0.1667, 0.1667, 0.1266], ["N", 0.3333, 0.5, 0.1266], ["N", 0.5, 0.8333, 0.1266], ["N", 0.5, 0.3333, 0.1266], ["N", 0.6667, 0.6667, 0.1266], ["N", 0.8333, 1.0, 0.1266], ["N", 0.6667, 0.1667, 0.1266], ["N", 0.8333, 0.5, 0.1266], ["N", 0.0, 0.8333, 0.1266], ["N", 1.0, 0.3333, 0.1266], ["Ga", 0.1667, 0.6667, 0.1691], ["Ga", 0.3333, 1.0, 0.1691], ["Ga", 0.1667, 0.1667, 0.1691], ["Ga", 0.3333, 0.5, 0.1691], ["Ga", 0.5, 0.8333, 0.1691], ["Ga", 0.5, 0.3333, 0.1691], ["Ga", 0.6667, 0.6667, 0.1691], ["Ga", 0.8333, 1.0, 0.1691], ["Ga", 0.6667, 0.1667, 0.1691], ["Ga", 0.8333, 0.5, 0.1691], ["Ga", 0.0, 0.8333, 0.1691], ["Ga", 1.0, 0.3333, 0.1691], ["N", 0.0, 0.5, 0.183], ["N", 0.1667, 0.8333, 0.183], ["N", 0.0, 0.0, 0.183], ["N", 0.1667, 0.3333, 0.183], ["N", 0.3333, 0.6667, 0.183], ["N", 0.3333, 0.1667, 0.183], ["N", 0.5, 0.5, 0.183], ["N", 0.6667, 0.8333, 0.183], ["N", 0.5, 0.0, 0.183], ["N", 0.6667, 0.3333, 0.183], ["N", 0.8333, 0.6667, 0.183], ["N", 0.8333, 0.1667, 0.183], ["Ga", 0.0, 0.5, 0.2254], ["Ga", 0.1667, 0.8333, 0.2254], ["Ga", 0.0, 0.0, 0.2254], ["Ga", 0.1667, 0.3333, 0.2254], ["Ga", 0.3333, 0.6667, 0.2254], ["Ga", 0.3333, 0.1667, 0.2254], ["Ga", 0.5, 0.5, 0.2254], ["Ga", 0.6667, 0.8333, 0.2254], ["Ga", 0.5, 0.0, 0.2254], ["Ga", 0.6667, 0.3333, 0.2254], ["Ga", 0.8333, 0.6667, 0.2254], ["Ga", 0.8333, 0.1667, 0.2254], ["N", 0.1667, 0.6667, 0.2393], ["N", 0.3333, 1.0, 0.2393], ["N", 0.1667, 0.1667, 0.2393], ["N", 0.3333, 0.5, 0.2393], ["N", 0.5, 0.8333, 0.2393], ["N", 0.5, 0.3333, 0.2393], ["N", 0.6667, 0.6667, 0.2393], ["N", 0.8333, 1.0, 0.2393], ["N", 0.6667, 0.1667, 0.2393], ["N", 0.8333, 0.5, 0.2393], ["N", 0.0, 0.8333, 0.2393], ["N", 1.0, 0.3333, 0.2393], ["H", 0.3333, 1.0, 0.2615], ["H", 0.1667, 0.1667, 0.2615], ["H", 0.3333, 0.5, 0.2615], ["H", 0.5, 0.8333, 0.2615], ["H", 0.6667, 0.6667, 0.2615], ["H", 0.6667, 0.1667, 0.2615], ["H", 0.8333, 0.5, 0.2615], ["H", 0.0, 0.8333, 0.2615], ["H", 1.0, 0.3333, 0.2615], ["N", 0.4592, 0.1322, 0.8182], ["O", 0.8956, 0.3001, 0.7538], ["Al", 0.9792, 0.3384, 0.6652], ["O", 0.2224, 0.3913, 0.779], ["Al", 0.7898, 0.4267, 0.8583], ["Al", 0.1808, 0.1694, 0.9458], ["O", 0.4871, 0.4815, 0.9605], ["O", 0.6478, 0.2347, 0.7257], ["O", 0.3673, 0.3324, 0.8209], ["O", 0.383, 0.6179, 0.8111], ["Al", 0.4925, 0.3153, 0.6683], ["Al", 0.7708, 0.3115, 0.9401], ["N", 0.2778, 0.7616, 0.7785], ["Al", 0.9662, 0.6615, 0.8978], ["Ta", 0.403, 0.7967, 0.7468], ["O", 0.5402, 0.3309, 0.9106], ["Al", 0.1525, 0.0049, 0.8899], ["Ta", 0.3031, 0.782, 0.938], ["N", 0.3728, 0.4489, 0.904], ["Al", 0.5054, 0.3388, 0.9472], ["O", 0.5899, 0.7262, 0.7017], ["Ta", 0.2405, 0.0935, 0.7267], ["Ta", 0.8613, 0.0257, 0.6721], ["N", 0.7199, 0.1597, 0.7994], ["Ta", 0.5566, 0.3738, 0.8138], ["Ta", 0.4341, 0.7405, 0.8421], ["O", 0.5329, 0.992, 0.7636], ["N", 0.849, 0.6659, 0.6481], ["O", 0.7437, 0.9448, 0.9079], ["Al", 0.5268, 0.1795, 0.8933], ["Al", 0.9839, 0.8045, 0.7265], ["O", 0.8725, 0.7013, 0.9616], ["O", 0.5752, 0.7975, 0.7571], ["O", 0.866, 0.1764, 0.6457], ["O", 0.698, 0.8876, 0.6502], ["O", 0.1276, 0.661, 0.915], ["O", 0.6008, 0.8948, 0.8173], ["Ta", 0.3162, 0.9876, 0.8431], ["Al", 0.3445, 0.4889, 0.9411], ["O", 0.0828, 0.3699, 0.9088], ["O", 0.3665, 0.1748, 0.6486], ["O", 0.4566, 0.4546, 0.6498], ["Al", 0.9559, 0.2534, 0.8498], ["O", 0.6592, 0.3589, 0.6485], ["Al", 0.2493, 0.5718, 0.7851], ["O", 0.1566, 0.1541, 0.908], ["O", 0.8008, 0.724, 0.7437], ["O", 0.2099, 0.2396, 0.7342], ["N", 0.3884, 0.8326, 0.7068], ["O", 0.8835, 0.8975, 0.7004], ["N", 0.7083, 0.003, 0.7049], ["O", 0.1732, 0.8354, 0.96], ["O", 0.6352, 0.1546, 0.9195], ["O", 0.961, 0.2087, 0.694], ["O", 0.3512, 0.4738, 0.7001], ["Ta", 0.6352, 0.9818, 0.9348], ["Ta", 0.8762, 0.362, 0.7917], ["Al", 0.3108, 0.4236, 0.7399], ["N", 0.0713, 0.5322, 0.8029], ["Ta", 0.0138, 0.8371, 0.6661], ["O", 0.6524, 0.3381, 0.9625], ["Ta", 0.176, 0.2758, 0.8118], ["O", 0.7973, 0.103, 0.8555], ["Al", 0.3279, 0.4926, 0.6638], ["O", 0.9599, 0.4749, 0.6476], ["O", 0.8473, 0.8329, 0.8531], ["O", 0.5633, 0.3019, 0.7722], ["O", 0.6049, 0.4362, 0.8561], ["O", 0.3383, 0.0686, 0.7561], ["O", 0.9468, 0.4036, 0.8557], ["Al", 0.0296, 0.477, 0.9227], ["O", 0.1202, 0.9684, 0.8525], ["O", 0.9372, 0.6768, 0.6975], ["Al", 0.0779, 0.5839, 0.8439], ["N", 0.9453, 0.7896, 0.7976], ["N", 0.4451, 0.9221, 0.8511], ["O", 0.1069, 0.0986, 0.7997], ["O", 0.1555, 0.3855, 0.6498], ["Al", 0.5377, 0.4677, 0.8895], ["O", 0.4132, 0.2213, 0.7051], ["Ta", 0.0824, 0.7086, 0.785], ["N", 0.9414, 0.6284, 0.8586], ["Ta", 0.7978, 0.2123, 0.7191], ["O", 0.9513, 0.4344, 0.9583], ["N", 0.3145, 0.6348, 0.9565], ["O", 0.5006, 0.9654, 0.6509], ["Ta", 0.7392, 0.7962, 0.8846], ["N", 0.8261, 0.9808, 0.7659], ["O", 0.8621, 0.4557, 0.91], ["Al", 0.9831, 0.8002, 0.8384], ["O", 0.87, 0.5284, 0.7746], ["O", 0.9922, 0.2733, 0.8116], ["O", 0.0505, 0.0103, 0.9618], ["O", 0.1359, 0.9327, 0.7003], ["O", 0.5609, 0.7239, 0.8678], ["O", 0.0558, 0.9653, 0.7471], ["Al", 0.0155, 0.8425, 0.9466], ["N", 0.9905, 0.9883, 0.6492], ["Al", 0.9733, 0.9579, 0.7799], ["Ta", 0.5135, 0.8479, 0.6783], ["O", 0.4574, 0.9468, 0.9613], ["O", 0.2491, 0.6406, 0.8571], ["O", 0.1283, 0.2766, 0.8556], ["O", 0.6545, 0.2336, 0.8654], ["Ta", 0.7415, 0.8669, 0.732], ["O", 0.6373, 0.5485, 0.7971], ["O", 0.4585, 0.8549, 0.9131], ["O", 0.1994, 0.3289, 0.9597], ["O", 0.6937, 0.6252, 0.9009], ["Al", 0.5386, 0.5503, 0.7073], ["N", 0.0102, 0.8422, 0.9077], ["O", 0.7497, 0.3925, 0.8197], ["O", 0.7781, 0.1563, 0.9585], ["O", 0.3446, 0.1899, 0.9594], ["N", 0.638, 0.462, 0.6964], ["O", 0.3133, 0.5877, 0.7475], ["Al", 0.5566, 0.3368, 0.7311], ["O", 0.4898, 0.4578, 0.7412], ["O", 0.1609, 0.8023, 0.8258], ["N", 0.3427, 0.0619, 0.8833], ["O", 0.3888, 0.6708, 0.652], ["O", 0.6557, 0.8687, 0.9621], ["O", 0.0695, 0.7348, 0.7462], ["Al", 0.1956, 0.325, 0.892], ["Ta", 0.8111, 0.5124, 0.6742], ["Al", 0.6688, 0.9731, 0.7829], ["O", 0.8672, 0.3687, 0.6927], ["Al", 0.7951, 0.6411, 0.7782], ["O", 0.1532, 0.8339, 0.6459], ["Ta", 0.6349, 0.0834, 0.8366], ["Al", 0.4904, 0.1169, 0.7779]]}, "definitions": "The barrier for holes is the channel's valence edge less the insulator's, and that for electrons is the insulator's conduction edge less the channel's. By our own rule, the glass's valence edge passes over one filled level for every 20 anions, which in oxides usually puts it 0.2 to 0.7 eV under the highest, and with nitrogen can put it further. Its conduction edge passes over up to as many empty levels that are spread over fewer than ten atoms.", "run_times": ["r²SCAN and HSE06 on the channel's crystal (4 atoms): 11 s on 16 vCPUs (Intel Xeon).", "melt, quench and vibrations of the glass with PET-MAD, 6 runs (109 atoms): 1,528 to 2,719 s each on 4 vCPUs (AMD EPYC).", "r²SCAN relaxation of the glass in the DFT code, 6 runs (109 atoms): 95 to 395 s each on 16 vCPUs (AMD EPYC).", "levels of the glass in the DFT code, once with HSE06 and twice with dielectric-dependent PBE0, 6 runs (109 atoms): 181 to 647 s each on 16 vCPUs (AMD EPYC, Intel Xeon).", "melt and quench of the insulator on the channel with PET-MAD, 10 runs (299 atoms): 1,351 to 4,237 s each on 16 vCPUs (AMD EPYC).", "r²SCAN relaxation of the stack in the DFT code, 10 runs (389 atoms): 424 to 868 s each on 16 vCPUs (AMD EPYC, Intel Xeon)."]}